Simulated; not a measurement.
{"formula": "NiFe(PO4)2", "space_group": "R3", "property": "relaxed structure and formation energy", "method": {"name": "r²SCAN+U (U = 2.4 eV on Ni and 2.5 eV on Fe)", "program": "dft", "known_error": "On oxides and halides with a U in our tests, it missed measured formation enthalpies by 0.03 eV per atom and volumes by 1% on average. Its competing phases and elements may have used any of our builds. Put on one zero, their energies agreed within 0.13 meV per atom in nine of ten, but about one magnetic run in fifty ended in another state."}, "notes": ["A learned potential took the relaxation's first steps, and DFT finished it. No distortion of lower symmetry was looked for, except any that an order of spins or orbitals brings, so the crystal may be unstable against one.", "The hull is built from a list of measured and predicted phases of these elements, in the same method. Most of those were relaxed by a learned potential and then loosely by DFT, which in a few left the potential's cell as it was.", "The energies of the metals with a U, and of O₂, F₂ and Cl₂, each have a shift that is fitted to measured formation enthalpies.", "A label such as Ni1 counts that element's sites, in the structure's order.", "The formation energy is relative to Ni's fitted energy, Fe's fitted energy, black P (measured enthalpies usually start from red P or else from white P, which lies higher) and O₂'s fitted energy.", "Its gap is called direct or indirect in the zone of the magnetic cell, which is twice as large as the crystal's primitive cell and folds its bands.", "In our tests on oxides, the gap in r²SCAN with a U missed measured ones by 0.5 eV on average, and was about as often too wide as too narrow.", "r²SCAN+U can choose the wrong magnetic order, or give one to a crystal that really has none."], "structure": {"cell": {"a": 8.494, "c": 20.217}, "sites": [["Ni", "3a", 0, 0, 0], ["Ni", "3a", 0, 0, 0.2208], ["Ni", "3a", 0, 0, 0.5041], ["Fe", "3a", 0, 0, 0.3619], ["Fe", "3a", 0, 0, 0.7177], ["Fe", "3a", 0, 0, 0.8629], ["P", "9b", 0.0046, 0.7021, 0.1085], ["P", "9b", 0.0395, 0.3661, 0.2792], ["O", "9b", 0.0078, 0.2026, 0.6746], ["O", "9b", 0.0197, 0.8369, 0.4316], ["O", "9b", 0.0339, 0.8418, 0.7934], ["O", "9b", 0.0582, 0.8431, 0.1647], ["O", "9b", 0.1385, 0.6753, 0.7149], ["O", "9b", 0.1682, 0.4847, 0.9584], ["O", "9b", 0.1732, 0.4684, 0.5941], ["O", "9b", 0.1769, 0.444, 0.2221]], "relaxed_in": "r²SCAN+U (U = 2.4 eV on Ni and 2.5 eV on Fe)", "before_relaxation": {"source": "a calculated one from the Alexandria database", "space_group": "R3", "cell": {"a": 8.573, "c": 20.491}, "sites": [["Ni", "3a", 0, 0, 0], ["Ni", "3a", 0, 0, 0.2193], ["Ni", "3a", 0, 0, 0.5016], ["Fe", "3a", 0, 0, 0.3607], ["Fe", "3a", 0, 0, 0.718], ["Fe", "3a", 0, 0, 0.8622], ["P", "9b", 0.0051, 0.7021, 0.1078], ["P", "9b", 0.0391, 0.3657, 0.2786], ["O", "9b", 0.0115, 0.2038, 0.6734], ["O", "9b", 0.0205, 0.837, 0.4299], ["O", "9b", 0.0322, 0.8411, 0.7926], ["O", "9b", 0.0614, 0.8422, 0.1638], ["O", "9b", 0.1403, 0.6787, 0.7148], ["O", "9b", 0.1674, 0.4856, 0.9581], ["O", "9b", 0.1715, 0.4696, 0.5933], ["O", "9b", 0.1798, 0.4469, 0.2233]]}}, "values": {"formation_energy_eV_per_atom": -1.942, "energy_above_hull_meV_per_atom": 119, "band_gap_eV": 0.78, "gap_is_direct": false, "least_direct_gap_eV": 0.8, "density_g_per_cm3": 3.6, "volume_Å3_per_atom": 11.7, "magnetic_order": "antiferromagnetic", "kind_of_order_is_decided_in_this_method": true, "net_moment_μB_per_formula_unit": 0.0, "dimensions_of_bonding": 3, "is_polar": true, "nearest_neighbours_Å": {"P–O": 1.49, "Fe–O": 1.9, "Ni–O": 1.95}, "neighbours": {"Ni1, Ni2 and Ni3": "6 O at 1.95 to 2.13 Å [NiO₆ octahedron, angles 76 to 101°]", "Fe1 and Fe3": "6 O at 2.02 to 2.06 Å [FeO₆ octahedron, angles 77 to 103°]", "Fe2": "6 O (3 at 1.90 and 3 at 2.15 Å) [FeO₆ octahedron, uneven bonds, angles 75 to 101°]", "P1 and P2": "4 O at 1.49 to 1.56 Å", "O1": "1 P at 1.51 Å and 1 Fe at 1.90 Å (P–O–Fe 150°)", "O2, O6 and O7": "1 P at 1.54 to 1.55 Å, 1 Fe at 2.02 to 2.05 Å and 1 Ni at 2.06 to 2.13 Å", "O3": "1 P at 1.56 Å and 2 Fe at 2.06 and 2.15 Å", "O4, O5 and O8": "1 P at 1.49 to 1.55 Å and 1 Ni at 1.95 to 1.99 Å (P–O–Ni 144 to 155°)"}, "shortest_distances_of_other_pairs_Å": {"Ni–Fe": 2.77, "Fe–Fe": 2.94}, "lowest_mixture_of_other_formulas": [{"formula": "FePO4", "space_group": "P-1", "share_of_atoms": 0.5, "formation_energy_eV_per_atom": -2.197, "structure_is_from": "the Materials Project"}, {"formula": "Ni2P2O7", "space_group": "P2_1/c", "share_of_atoms": 0.458, "formation_energy_eV_per_atom": -2.1, "structure_is_from": "the Materials Project"}, {"formula": "O2", "share_of_atoms": 0.042}], "energy_above_that_mixture_meV_per_atom": 119}, "notes_on_the_results": {"notes": ["Through its 6 O, each Ni shares a face with 1 Fe, and corners with 6 P. Through its 6 O, Fe1 shares faces with 2 Ni, and corners with 6 P. Through its 6 O, Fe2 shares a face with 1 Fe, and corners with 6 P. Through its 6 O, Fe3 shares faces with 1 Ni and 1 Fe, and corners with 6 P. Through its 4 O, each P shares corners with 3 Ni and 3 Fe.", "The FePO₄ in the mixture lies 17 meV per atom below a measured form, which is in space group P3_121 (COD 1518115).", "No other structure of this formula was found to lie lower.", "Occupations of the d shells' natural orbitals, out of 1 for each spin, with U = 2.5 eV on Fe and 2.4 eV on Ni: Ni1, majority 1.00 × 3, 0.99 × 2 and minority 0.99 × 2, 0.96, 0.13 × 2; Ni2, majority 1.00 × 3, 0.99 × 2 and minority 0.98 × 2, 0.95, 0.14 × 2; Ni3, majority 1.00 × 2, 0.99, 0.97 × 2 and minority 1.00 × 2, 0.99, 0.13 × 2; Fe1, majority 1.00, 0.99 × 4 and minority 0.23 × 2, 0.09 × 2, 0.06. Other sites are left out."]}, "run_times": {"relaxation_and_ground_state": ["The learned potential PET-OMat, first guess at the structure, which DFT may not use (36 atoms): 16 s on 4 vCPUs (AMD EPYC).", "r²SCAN+U single point, 58 runs (spin-polarised): from 10 s (36 atoms, 3×3×3 k-mesh, light settings) to 2.7 min (72 atoms, 32 k-points, light settings) on 16 vCPUs (Intel Xeon), summing to 45 min.", "r²SCAN+U relaxation, 3 runs (spin-polarised): from 54 s (36 atoms, 50 k-points, 9 steps) to 1.7 min (72 atoms, 32 k-points, 9 steps) on 16 vCPUs (Intel Xeon), summing to 3.6 min.", "r²SCAN+U single point (36 atoms, 3×3×3 k-mesh, light settings): 74 s on 4 vCPUs (Intel Xeon).", "r²SCAN+U single point with band energies, 2 runs (72 atoms, 49 k-points, spin-polarised): 4.0 min (bands at 25 k-points) and 4.3 min (bands at 51 k-points) on 16 vCPUs (Intel Xeon).", "Together these used 15 vCPU-hours."]}}